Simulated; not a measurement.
{"formula": "MoN", "space_group": "Pnma", "property": "surface energy and work function", "of": {"face": "(0 0 1)", "termination": "N, with Mo at 0.70 Å beneath it as cut"}, "method": {"name": "r²SCAN on a slab", "program": "dft", "known_error": "In our r²SCAN tests, work functions were 0.2 eV too low on average and up to 0.7 (37 faces of 16 crystals), and five elements' mean surface energies within 21% of measurement; compounds' are untested."}, "notes": ["The surface stress is rough: in our test on one face of a metal, it went from 0.8 to 1.9 N/m with the mesh and the thickness.", "The cut breaks 24.9 Mo–Mo (2.65 to 3.13 Å) and 24.9 Mo–N (2.15 to 2.22 Å) bonds per nm², for the two new faces together.", "The slab is bare and stoichiometric. A learned potential (PET-OMat) chose its cut and starting positions, from which r²SCAN relaxed it. A reconstruction may have been missed, and no other thickness was tried.", "The remaining notes are on the crystal's structure and ground state.", "A measured crystal that otherwise matches it is reported with a distortion to a lower symmetry, which the calculated one lacks."], "values": {"surface_energy_J_per_m2": 2.31, "work_function_eV": 4.4, "tensile_surface_stress_averaged_over_directions_N_per_m": -4.6, "outer_atoms_move_out_from_slab_middle_A": {"N": -0.27}}, "measured": ["Measured on MoN (phase not stated): work function 5.33 eV (capacitor top electrode material)."], "structure": {"cell": {"a": 5.617, "b": 2.854, "c": 5.018}, "sites": [["Mo", "4c", 0.0022, 0.25, 0.2221], ["N", "4c", 0.2333, 0.25, 0.582]], "relaxed_in": "r²SCAN", "starting_structure": "a guess, made by putting other elements into a known structure and scaling its cell", "slab": {"atoms": 48, "thickness_A": 15.1, "surface_cell": {"a": 5.62, "b": 5.71, "gamma": 90.0}}}, "ground_state": {"method": "r²SCAN", "program": "dft", "energy_above_hull_meV_per_atom": 30, "magnetic_order": "none"}, "notes_on_the_results": {"notes": ["Relaxing doubles the face's cell."]}, "run_times": {"this_property": ["The learned potential PET-OMat, first guess at the structure, which DFT may not use (8 atoms): 11 s on 4 vCPUs (AMD EPYC).", "The learned potential PET-OMat, screening and relaxations of candidate slabs, 4 runs (at most 112 atoms): from 41 s (1 face) to 3.9 min (13 faces) on 16 vCPUs (AMD EPYC), summing to 6.6 min.", "r²SCAN relaxation in a fixed cell, 5 runs (cell with vacuum): from 37 s (24 atoms, 65 k-points, 5 steps) to 1.7 min (48 atoms, 49 k-points, 9 steps) on 16 vCPUs (Intel Xeon), summing to 4.7 min.", "r²SCAN single point, 8 runs: from 5 s (8 atoms, 2,508 k-points) to 99 s (48 atoms, 100 k-points, cell with vacuum) on 16 vCPUs, summing to 5.2 min.", "Together these used 4.4 vCPU-hours.", "These runs were for 5 cuts of its faces together."]}}